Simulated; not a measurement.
{"material": "amorphous SiO₂/largely crystalline HfO₂ with an oxide layer of 75% Ge and 25% Nb", "family": "dipole layers between amorphous silica and largely crystalline hafnia", "design": {"dopant": "Nb", "codopant": "Ge", "share": 75}, "added_cations_1e14_per_cm2": {"Ge": 5.44, "Nb": 1.81}, "method": "Learned potentials made this structure. NEP89 quenched the two films, and PET-MAD relaxed them, and then, with every mass set to 25 u, melted the middle of the stack at 5000 K, held it at 3200 K for 4.5 ps, cooled it to 1400 K in 9 ps and then to 100 K, and relaxed it. r²SCAN at 500 eV (PAW, Γ point, dipole correction) then relaxed it for up to 12 steps, towards 0.12 eV/Å. Atoms tagged 0 stayed where the potentials put them, and those tagged 2 moved as one body. The undoped stacks' and crystalline oxides' values were calculated beforehand in the DFT code, with the same PAW files. A threshold shift is the vacuum step of a blank, which is the same stack with a layer of HfO₂, less this stack's.", "check_against_measurements": "This method missed its check: for six elements, differences between mean shifts were 0.32 V off, where 0.25 was allowed and predicting no change gives 0.44. That supports a large change's direction, and not its size. The other quantities are unchecked. No measured shift was compared for Ge. No measured shift was compared for Nb.", "limits": "There is no silicon channel, gate metal or fixed charge, and the layer was put at the interface by hand. The potentials have no explicit long-range electrostatics. PET-MAD's energies favour large dipoles more than r²SCAN's do, so it probably exaggerates differences between layers. The slab's free faces can set its gap. The melt's height is fixed by an assumed volume for each oxide, which the added thickness mostly repeats.", "note": "This is one small glass. Its step scatters from glass to glass by 0.6 to 1.2 V, depending on the layer, so only the mean of many is a prediction. A state's shares are as the DFT code divides it among the atoms, and another division would give other shares.", "zero_of_the_shifts": "The blank only adds HfO₂ to HfO₂, which should shift nothing, yet its vacuum step lies 0.26 ± 0.05 V from that of the stack with no layer, for an unknown cause. So the zero of these shifts is unsure by about that much, and those from the blank were mostly more negative than the measured ones. This layer's mean shift is negative from the blank and positive from the stack with no layer, so the calculation doesn't show which way it moves a threshold.", "threshold_shift_of_all_cells_V": {"mean": -0.084, "standard_error": 0.078, "cells": 128, "mean_from_the_stack_with_no_layer": 0.18}, "r2SCAN": {"vacuum_step_hafnia_less_silica_eV": -1.732, "slab_gap_eV": 4.253, "highest_filled_state_shares": {"O": 0.95, "Si": 0.0, "Hf": 0.04, "Ge": 0.01, "Nb": 0.0}, "lowest_empty_state_shares": {"O": 0.38, "Si": 0.01, "Hf": 0.32, "Ge": 0.04, "Nb": 0.24}, "threshold_shift_V": 0.35, "largest_force_left_eV_per_angstrom": 0.108, "dopants": {"Ge": {"effective_coordination_number": 3.98, "oxygen_bond_angstrom": 1.761, "share_of_its_oxygens_on_Si": 0.35, "share_of_its_oxygens_on_Hf": 0.4}, "Nb": {"effective_coordination_number": 3.8, "oxygen_bond_angstrom": 1.856, "share_of_its_oxygens_on_Si": 0.14, "share_of_its_oxygens_on_Hf": 0.43}}, "Si_O_Si_bridges": 44, "oxygens_on_one_Si": 8, "O_O_bonds": 0}, "structure_from_the_learned_potentials": {"cell_angstrom": [10.5, 10.5, 29.0], "elements": "O O O O O O O O Si O Si O O O Si O Si O O Si O Si O O Si Si Si O O O Si O O O Si O Si O O O Si O O O O O O O O Si Si Si Si O Si O O O O Si O O Si O Si O Si O O O Si Si Hf O O Hf Hf O O O O Hf O O O O O Hf O Hf O O O O Hf O O Hf O Hf O Hf O O O O O O Hf O O O O Hf Hf Hf O Hf O O Hf O O O Hf O Hf O O O Hf Hf O O Hf O Hf O O O Hf O Hf O O O O O O Ge O O O Ge O O Ge O O O Nb Ge Ge Nb O O O Ge O", "tags": "0010101011011011001010000001111001010101011010001010001011110011101010112121222212122121111211212112121222112222121121221121221221221121111212111111111111111111111111111", "positions_angstrom": [[5.346, 7.885, 5.378], [6.791, 5.822, 5.779], [8.374, 10.009, 9.962], [0.037, 2.566, 6.594], [5.472, 6.151, 11.368], [3.437, 4.273, 8.013], [8.07, 5.881, 11.938], [1.665, 0.792, 5.626], [3.393, 8.97, 10.87], [5.727, 0.254, 9.656], [1.586, 2.216, 6.388], [7.202, 4.999, 9.671], [10.176, 8.33, 10.734], [2.336, 8.826, 7.124], [7.304, 0.583, 9.414], [1.788, 3.644, 9.77], [7.77, 0.373, 6.226], [4.191, 5.452, 5.754], [6.344, 3.826, 11.848], [1.474, 7.513, 7.601], [5.364, 1.448, 11.885], [8.383, 5.905, 6.048], [7.542, 0.557, 7.822], [5.347, 9.317, 7.574], [9.937, 8.491, 5.838], [5.214, 8.133, 8.689], [2.143, 9.734, 5.763], [0.27, 3.205, 11.686], [4.59, 8.704, 11.907], [3.79, 8.322, 9.442], [9.48, 9.76, 11.092], [5.153, 6.782, 7.773], [8.458, 3.424, 7.913], [8.247, 9.396, 15.025], [2.932, 2.97, 8.828], [3.295, 0.082, 10.715], [5.375, 6.476, 6.176], [6.558, 7.73, 13.065], [8.534, 5.994, 7.673], [2.085, 8.252, 11.45], [9.028, 3.075, 6.415], [7.702, 2.073, 13.078], [9.852, 4.707, 9.662], [8.937, 9.77, 5.927], [0.908, 5.835, 11.284], [9.098, 7.178, 5.301], [3.725, 9.862, 5.322], [1.899, 6.135, 6.821], [7.505, 1.914, 10.376], [8.52, 4.809, 8.783], [5.827, 7.729, 11.583], [2.922, 4.879, 6.582], [5.168, 9.394, 5.946], [10.449, 7.977, 7.292], [9.403, 9.099, 13.911], [0.84, 8.941, 5.059], [6.276, 8.079, 9.983], [10.419, 0.6, 11.247], [8.762, 9.63, 12.528], [0.419, 1.729, 12.306], [6.382, 10.398, 5.513], [2.355, 1.893, 7.774], [0.978, 7.359, 10.676], [4.098, 2.347, 9.727], [6.754, 2.284, 11.795], [8.192, 1.866, 5.718], [4.589, 1.029, 10.519], [2.261, 3.598, 5.79], [1.457, 7.145, 9.155], [8.988, 4.465, 5.563], [0.612, 4.364, 10.6], [6.772, 5.213, 11.202], [3.964, 2.432, 23.516], [9.894, 0.231, 16.872], [2.675, 4.185, 23.886], [5.464, 7.78, 18.434], [1.299, 4.184, 22.416], [0.177, 9.435, 22.12], [7.956, 5.928, 21.926], [7.951, 9.429, 21.925], [4.835, 5.878, 18.576], [3.961, 9.432, 23.517], [5.252, 5.456, 14.934], [5.43, 5.933, 22.118], [5.115, 7.682, 23.937], [6.683, 4.183, 20.273], [2.703, 9.433, 21.934], [5.284, 3.915, 18.631], [4.778, 1.306, 16.496], [0.312, 4.492, 18.597], [6.148, 7.779, 16.546], [7.921, 7.681, 23.878], [9.175, 4.002, 19.716], [9.172, 7.873, 17.177], [1.298, 7.685, 22.418], [7.266, 5.226, 17.816], [2.67, 0.683, 23.888], [2.925, 9.264, 19.786], [1.624, 7.694, 20.229], [3.967, 5.932, 23.514], [4.812, 9.696, 18.964], [6.55, 4.184, 22.411], [4.654, 1.964, 19.376], [10.361, 7.685, 23.941], [5.117, 4.183, 23.939], [2.673, 7.685, 23.889], [0.813, 2.567, 18.545], [9.558, 4.531, 13.703], [9.209, 9.432, 23.509], [2.706, 5.936, 21.933], [0.179, 2.435, 22.12], [5.425, 9.435, 22.121], [1.52, 4.264, 20.318], [9.211, 2.434, 23.51], [5.708, 0.793, 18.162], [0.503, 0.513, 18.513], [5.113, 0.684, 23.941], [2.682, 2.52, 19.712], [7.92, 0.685, 23.874], [10.36, 0.684, 23.938], [0.429, 7.627, 18.181], [7.121, 7.707, 19.9], [7.922, 4.186, 23.887], [9.811, 6.328, 19.317], [6.542, 0.684, 22.409], [7.953, 2.442, 21.926], [8.208, 9.625, 19.852], [0.182, 5.936, 22.125], [10.364, 4.182, 23.94], [1.833, 1.242, 12.946], [1.296, 0.684, 22.416], [9.211, 5.932, 23.512], [0.31, 9.819, 14.286], [3.961, 4.168, 20.138], [6.545, 7.684, 22.408], [4.165, 7.664, 20.19], [3.054, 5.977, 19.838], [1.718, 5.934, 18.292], [1.752, 0.598, 20.323], [2.705, 2.43, 21.934], [8.01, 5.757, 19.726], [5.427, 2.435, 22.12], [7.992, 2.417, 19.854], [6.878, 2.503, 18.189], [1.809, 2.17, 15.587], [3.459, 3.472, 17.62], [1.171, 7.563, 16.163], [2.617, 10.275, 15.451], [10.001, 9.171, 19.296], [3.153, 1.956, 16.72], [7.399, 9.916, 17.905], [7.815, 6.105, 15.058], [3.932, 7.855, 14.729], [8.795, 2.991, 14.092], [10.142, 1.86, 13.812], [3.647, 7.951, 17.534], [8.243, 4.913, 16.363], [9.324, 0.97, 19.679], [6.841, 0.652, 20.272], [1.662, 9.288, 18.118], [2.718, 8.463, 16.035], [8.696, 9.458, 16.706], [1.396, 0.723, 14.589], [5.723, 7.105, 14.819], [2.607, 1.01, 18.104], [7.98, 3.306, 15.606], [9.89, 4.892, 16.854], [8.762, 6.085, 13.533], [9.74, 7.504, 13.678]]}, "structure_after_r2SCAN": {"cell_angstrom": [10.5, 10.5, 29.0], "elements": "O O O O O O O O Si O Si O O O Si O Si O O Si O Si O O Si Si Si O O O Si O O O Si O Si O O O Si O O O O O O O O Si Si Si Si O Si O O O O Si O O Si O Si O Si O O O Si Si Hf O O Hf Hf O O O O Hf O O O O O Hf O Hf O O O O Hf O O Hf O Hf O Hf O O O O O O Hf O O O O Hf Hf Hf O Hf O O Hf O O O Hf O Hf O O O Hf Hf O O Hf O Hf O O O Hf O Hf O O O O O O Ge O O O Ge O O Ge O O O Nb Ge Ge Nb O O O Ge O", "tags": "0010101011011011001010000001111001010101011010001010001011110011101010112121222212122121111211212112121222112222121121221121221221221121111212111111111111111111111111111", "positions_angstrom": [[5.346, 7.885, 5.378], [6.791, 5.822, 5.779], [8.315, 9.912, 9.919], [0.037, 2.566, 6.594], [5.422, 6.065, 11.312], [3.437, 4.273, 8.013], [8.024, 5.754, 11.912], [1.665, 0.792, 5.626], [3.358, 8.92, 10.852], [5.695, 0.206, 9.637], [1.586, 2.216, 6.388], [7.175, 4.948, 9.636], [10.123, 8.216, 10.678], [2.336, 8.826, 7.124], [7.275, 0.529, 9.403], [1.781, 3.633, 9.752], [7.77, 0.373, 6.226], [4.191, 5.452, 5.754], [6.294, 3.736, 11.812], [1.474, 7.513, 7.601], [5.31, 1.362, 11.876], [8.383, 5.905, 6.048], [7.542, 0.557, 7.822], [5.347, 9.317, 7.574], [9.937, 8.491, 5.838], [5.214, 8.133, 8.689], [2.143, 9.734, 5.763], [0.277, 3.067, 11.624], [4.538, 8.615, 11.898], [3.776, 8.291, 9.423], [9.425, 9.641, 11.037], [5.153, 6.782, 7.773], [8.458, 3.424, 7.913], [8.222, 9.102, 14.955], [2.932, 2.97, 8.828], [3.262, 0.029, 10.68], [5.375, 6.476, 6.176], [6.508, 7.594, 13.035], [8.534, 5.994, 7.673], [2.038, 8.211, 11.422], [9.028, 3.075, 6.415], [7.634, 1.952, 13.064], [9.829, 4.684, 9.69], [8.937, 9.77, 5.927], [0.906, 5.764, 11.29], [9.098, 7.178, 5.301], [3.725, 9.862, 5.322], [1.899, 6.135, 6.821], [7.48, 1.835, 10.383], [8.52, 4.809, 8.783], [5.773, 7.639, 11.564], [2.922, 4.879, 6.582], [5.168, 9.394, 5.946], [10.449, 7.977, 7.292], [9.371, 8.896, 13.817], [0.84, 8.941, 5.059], [6.253, 8.037, 9.993], [10.372, 0.47, 11.188], [8.708, 9.484, 12.472], [0.403, 1.586, 12.247], [6.382, 10.398, 5.513], [2.355, 1.893, 7.774], [0.951, 7.282, 10.66], [4.086, 2.32, 9.725], [6.699, 2.194, 11.787], [8.192, 1.866, 5.718], [4.552, 0.978, 10.494], [2.261, 3.598, 5.79], [1.45, 7.096, 9.144], [8.988, 4.465, 5.563], [0.596, 4.295, 10.604], [6.721, 5.119, 11.164], [4.003, 2.068, 23.427], [9.886, -0.133, 16.81], [2.714, 3.821, 23.797], [5.471, 7.405, 18.36], [1.338, 3.82, 22.328], [0.215, 9.07, 22.031], [7.995, 5.563, 21.837], [7.99, 9.065, 21.836], [4.811, 5.513, 18.474], [4.0, 9.068, 23.428], [5.392, 5.13, 14.798], [5.468, 5.569, 22.03], [5.154, 7.318, 23.849], [6.71, 3.826, 20.187], [2.742, 9.068, 21.845], [5.297, 3.566, 18.556], [4.79, 0.94, 16.413], [0.338, 4.129, 18.505], [6.127, 7.473, 16.47], [7.96, 7.317, 23.789], [9.186, 3.637, 19.584], [9.154, 7.524, 17.128], [1.337, 7.321, 22.329], [7.285, 4.968, 17.756], [2.709, 0.318, 23.799], [2.946, 8.901, 19.686], [1.646, 7.34, 20.137], [4.005, 5.568, 23.425], [4.83, 9.337, 18.888], [6.589, 3.82, 22.322], [4.668, 1.608, 19.28], [10.4, 7.321, 23.853], [5.156, 3.819, 23.85], [2.712, 7.321, 23.801], [0.822, 2.206, 18.459], [9.566, 4.35, 13.618], [9.248, 9.068, 23.42], [2.745, 5.572, 21.844], [0.218, 2.071, 22.031], [5.464, 9.07, 22.032], [1.545, 3.906, 20.221], [9.25, 2.069, 23.421], [5.726, 0.432, 18.074], [0.511, 0.156, 18.424], [5.151, 0.32, 23.852], [2.705, 2.153, 19.626], [7.958, 0.321, 23.785], [10.398, 0.319, 23.849], [0.426, 7.262, 18.105], [7.13, 7.351, 19.833], [7.961, 3.822, 23.798], [9.85, 5.967, 19.284], [6.581, 0.32, 22.32], [7.992, 2.077, 21.837], [8.23, 9.269, 19.767], [0.221, 5.571, 22.036], [10.403, 3.818, 23.851], [1.814, 1.036, 12.852], [1.335, 0.32, 22.327], [9.25, 5.567, 23.423], [0.268, 9.614, 14.198], [3.986, 3.803, 20.064], [6.584, 7.32, 22.319], [4.181, 7.3, 20.109], [3.068, 5.612, 19.747], [1.737, 5.582, 18.205], [1.783, 0.23, 20.232], [2.743, 2.066, 21.846], [8.047, 5.41, 19.659], [5.466, 2.07, 22.032], [8.006, 2.061, 19.763], [6.886, 2.151, 18.102], [1.823, 1.809, 15.52], [3.473, 3.121, 17.534], [1.146, 7.231, 16.074], [2.649, 9.897, 15.265], [10.028, 8.822, 19.236], [3.177, 1.608, 16.637], [7.407, 9.562, 17.834], [7.868, 5.936, 15.01], [3.88, 7.426, 14.683], [8.798, 2.818, 14.028], [10.117, 1.685, 13.725], [3.646, 7.616, 17.476], [8.274, 4.73, 16.3], [9.334, 0.613, 19.594], [6.856, 0.296, 20.182], [1.661, 8.927, 18.01], [2.699, 8.117, 15.974], [8.687, 9.102, 16.627], [1.451, 0.412, 14.467], [5.713, 6.818, 14.737], [2.616, 0.65, 18.008], [8.03, 3.118, 15.567], [9.924, 4.686, 16.796], [8.78, 5.902, 13.472], [9.752, 7.324, 13.547]]}, "run_times": ["melt and quench of 2 cells with the learned potential PET-MAD, 64 runs (169 atoms): 3,325 to 6,371 s each on 4 vCPUs (AMD EPYC, Intel Xeon).", "r²SCAN relaxation, 128 runs (169 atoms): 109 to 1,990 s each on 16 vCPUs (AMD EPYC, Intel Xeon).", "HSE06 single point, 4 runs (169 atoms): 419 to 728 s each on 16 vCPUs (AMD EPYC, Intel Xeon)."]}